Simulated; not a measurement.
{"formula": "CdS2O7", "space_group": "P2_1/c", "property": "electric field gradients and quadrupole couplings", "method": {"name": "r²SCAN", "program": "dft", "known_error": "In our tests on 74 crystals, 83 quadrupole couplings of various elements lay typically 10% from the measured ones, and within 25% four times in five, though small ones can be far off."}, "notes": ["The gradients are for atoms at rest. Vzz is the tensor's principal value of largest size. A coupling is the size of eQVzz/h, for the isotope's tabulated quadrupole moment Q (Stone, IAEA, INDC(NDS)-0833, 2021). A site's number counts its element's sites in the structure's order.", "The remaining notes are on the crystal's structure and ground state.", "The gap in r²SCAN is typically 20 to 30% too narrow, by our tests."], "caution": "Some of these results are doubtful; see the notes after them.", "values": {"sites": {"Cd": {"Vzz_1e21_V_per_m2": 1.24, "asymmetry": 0.93}, "S1": {"Vzz_1e21_V_per_m2": 7.12, "asymmetry": 0.05, "isotope": "33S", "quadrupole_coupling_size_MHz": 11.9, "highest_NQR_line_MHz": 5.97}, "S2": {"Vzz_1e21_V_per_m2": 7.07, "asymmetry": 0.13, "isotope": "33S", "quadrupole_coupling_size_MHz": 11.9, "highest_NQR_line_MHz": 5.95}, "O1": {"Vzz_1e21_V_per_m2": 13.7, "asymmetry": 0.08, "Vzz_axis": "towards a neighbouring S", "isotope": "17O", "quadrupole_coupling_size_MHz": 8.47, "highest_NQR_line_MHz": 2.54}, "O2": {"Vzz_1e21_V_per_m2": 13.4, "asymmetry": 0.27, "Vzz_axis": "towards a neighbouring S", "isotope": "17O", "quadrupole_coupling_size_MHz": 8.3, "highest_NQR_line_MHz": 2.45}, "O3": {"Vzz_1e21_V_per_m2": 13.7, "asymmetry": 0.19, "Vzz_axis": "towards a neighbouring S", "isotope": "17O", "quadrupole_coupling_size_MHz": 8.45, "highest_NQR_line_MHz": 2.52}, "O4": {"Vzz_1e21_V_per_m2": 13.7, "asymmetry": 0.22, "Vzz_axis": "towards a neighbouring S", "isotope": "17O", "quadrupole_coupling_size_MHz": 8.48, "highest_NQR_line_MHz": 2.52}, "O5": {"Vzz_1e21_V_per_m2": 17.5, "asymmetry": 0.78, "Vzz_axis": "at 28° to its shortest bond (to S)", "isotope": "17O", "quadrupole_coupling_size_MHz": 10.8, "highest_NQR_line_MHz": 2.98}, "O6": {"Vzz_1e21_V_per_m2": 13.6, "asymmetry": 0.16, "Vzz_axis": "towards a neighbouring S", "isotope": "17O", "quadrupole_coupling_size_MHz": 8.44, "highest_NQR_line_MHz": 2.52}, "O7": {"Vzz_1e21_V_per_m2": 13.9, "asymmetry": 0.3, "Vzz_axis": "towards a neighbouring S", "isotope": "17O", "quadrupole_coupling_size_MHz": 8.62, "highest_NQR_line_MHz": 2.54}}}, "structure": {"cell": {"a": 5.201, "b": 13.012, "c": 9.682, "beta": 121.1}, "sites": [["Cd", "4e", 0.1337, 0.1534, 0.3299], ["S", "4e", 0.2774, 0.6825, 0.5877], ["S", "4e", 0.3654, 0.0228, 0.6914], ["O", "4e", 0.0055, 0.6726, 0.432], ["O", "4e", 0.1824, 0.5129, 0.2547], ["O", "4e", 0.2367, 0.1099, 0.5832], ["O", "4e", 0.238, 0.7412, 0.7028], ["O", "4e", 0.3254, 0.5636, 0.6516], ["O", "4e", 0.4555, 0.209, 0.9158], ["O", "4e", 0.4718, 0.5583, 0.1313]], "relaxed_in": "r²SCAN", "starting_structure": "a calculated one from the Materials Project"}, "ground_state": {"method": "r²SCAN", "program": "dft", "energy_above_hull_meV_per_atom": 0, "magnetic_order": "none"}, "notes_on_the_results": {"notes": ["By Löwdin's projections, O4's p orbital along the axis of Vzz holds 1.47 electrons, and the two across it 1.78 each on average; O5's p orbital along the axis of Vzz holds 1.35 electrons, and the two across it 1.78 each on average; O7's p orbital along the axis of Vzz holds 1.47 electrons, and the two across it 1.79 each on average. These counts move charge from anions to cations, so they compare only between sites with like neighbours, and to about 0.03 electron. In our tests such counts followed large changes of a gradient, but not always those of about 10%.", "Where the asymmetry is near 1, Vzz's sign and axis say little."]}, "run_times": {"this_property": ["r²SCAN single point with electric field gradients (40 atoms, 72 k-points): 18 s on 16 vCPUs (AMD EPYC).", "r²SCAN single point (40 atoms, 72 k-points): 23 s on 16 vCPUs (AMD EPYC).", "Together these used 11 vCPU-minutes."]}}